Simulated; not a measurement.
{"formula": "Ta2IrPd", "space_group": "P4/mmm", "property": "optical response and colour of a metal", "method": {"name": "r²SCAN", "program": "dft", "known_error": "In our tests on 21 metals, its reflectance near 633 nm missed the measured one by 4 percentage points in the median, but by 19 to 28 in copper, TiN and AuAl₂, and in an earlier test by 38 in VN."}, "notes": ["The spectrum is that of independent particles, without local fields or spin–orbit coupling. The free electrons' damping isn't calculated, but taken as 0.1 eV. The transitions between bands are smeared by 0.1 eV, and their lifetimes, which would smooth peaks and dips, are left out.", "A reflectance is a flat surface's at normal incidence, and the colour is that of its mirror reflection in daylight. They and ε are means over polarisations. The film is free-standing and has that mean ε, and the sunlight is AM1.5G. The sphere is far smaller than the wavelength, and a value for a range is a mean over photon energy.", "The lowest plasmon is taken as the first energy at which ε₁ rises through zero with an ε₂ under 2, or under 5 if that zero is sharp. The strongest peak of energy loss can lie far higher. Over 8 eV ε₁ often grazes zero, so the plasmon can be many eV wide, and another zero could have counted. Its energy hasn't been tested against measurement."], "values": {"unscreened_plasma_energy_of_free_electrons_eV": 6.34, "least_unscreened_plasma_energy_over_polarisations_eV": 5.43, "polarisation_of_plasmon_and_onset": "across c", "lowest_plasmon_eV": 14.65, "interband_onset_eV": null, "reflectance_percent": {"450 nm": 54, "550 nm": 57, "633 nm": 58, "650 nm": 59}, "permittivity_at_633_nm": {"ε1": -2.4, "ε2": 23}, "interband_ε2": {"0.5 eV": 40, "0.75 eV": 29, "1 eV": 25, "1.25 eV": 28, "1.5 eV": 33, "2 eV": 22, "3 eV": 16, "5 eV": 12}, "plasmonic_quality_−ε1/ε2_at_633_nm": 0.11, "colour_CIELAB": {"L*": 80, "a*": 0, "b*": 2, "C*": 2}, "sunlight_absorbed_by_an_opaque_piece_percent": 38, "daylight_through_a_10_nm_film_percent": 19, "width_of_hyperbolic_range_eV": 0.0, "absorption_of_a_small_sphere_in_water_um2_per_um3": {"400 to 700 nm": 13, "700 to 1350 nm": 4.5}, "mean_interband_ε2_from_800_to_2500_nm": 30}, "structure": {"cell": {"a": 2.829, "c": 7.983}, "sites": [["Ta", "2g", 0, 0, 0.2417], ["Ir", "1c", 0.5, 0.5, 0], ["Pd", "1d", 0.5, 0.5, 0.5]], "relaxed_in": "r²SCAN", "starting_structure": "a calculated one from the Alexandria database"}, "ground_state": {"method": "r²SCAN", "program": "dft", "energy_above_hull_meV_per_atom": 79, "magnetic_order": "none"}, "notes_on_the_results": {"notes": ["The free electrons' plasma energy is 6.34 eV (6.7 across c and 5.4 along c). The plasmon is given for light polarised across c, where the crystal conducts best. That polarisation's ε₁ first rises through zero at 1.32 eV, but with an ε₂ of 31 that is too damped to count as a plasmon. The lowest zero that is sharp, or has little loss, is the plasmon at 14.65 eV.", "Up to 8 eV, the mean ε₂ of the transitions between bands has a local peak of 34 at 1.5 eV. For light polarised across c, the ε₂ of the transitions between bands is already over 1 at 0.3 eV, the lowest energy that is looked at, so no onset is given. A clear window, in which it stays under 1 just above the plasmon, is looked for only where the plasmon lies under 5 eV.", "At 633 nm, depending on the polarisation, it reflects 59% across c and 55% along c, a contrast of 4 points.", "The absorption of a small sphere of it in water has no strong, clear peak between 0.5 and 5 eV, but rises to 44 μm² per μm³ by 5 eV. The sphere's plasmon needs ε₁ near −3.5 and a small ε₂.", "From 2.21 eV to 5.49 eV, ε₁ is negative for one polarisation and positive for another, and that is the widest of several such stretches. But to count as hyperbolic it has to be larger in size than ε₂ in both, and no such range is 0.05 eV wide. Within that stretch it comes nearest at 3.88 eV, where ε is −4.7 + 14i across c and 4.0 + 11i along c."]}, "run_times": {"this_property": ["r²SCAN single point with independent-particle optics (4 atoms, 968 k-points, 484-point k-mesh for the optics, 72 bands, k·p interpolation between the k-points): 36 s on 4 vCPUs (AMD EPYC)."]}}